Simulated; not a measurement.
{"material": "amorphous Sb₃₀Ge₇Se₅₆S₇", "nominal_atomic_percent": {"Ge": 7.0, "S": 7.0, "Sb": 30.0, "Se": 56.0}, "how_its_cells_were_made": "A learned potential (a NEP) cooled 6 melts of about 100 atoms (starting temperature 1200 K) at 0.7 K/ps, under 0.3 GPa, and another, PET-MAD, annealed them. VASP, in r²SCAN+rVV10 without spin, then relaxed each glass's atoms and volume at 0 K. The melts were cooled under a load, which was chosen to bring six trial glasses near their measured densities. So fast a quench leaves more disorder than a real glass has, and the composition may really crystallise or unmix.", "cell": "Number 5 of 6. One cell's values scatter about the glass's.", "atoms_in_the_cell": {"Ge": 7, "S": 7, "Sb": 30, "Se": 56}, "structure": {"method": "A learned potential's quench, last relaxed in r²SCAN+rVV10 by our DFT code.", "cubic_cell_side_angstrom": 14.359, "positions_angstrom": {"Ge": [[6.48, 10.5, 12.81], [0.95, 7.96, 12.52], [6.19, 1.69, 4.47], [12.86, 4.03, 7.59], [9.38, 0.05, 2.67], [9.05, 7.3, 1.47], [3.58, 9.65, 10.81]], "S": [[4.59, 4.05, 14.26], [5.38, 10.99, 0.34], [5.43, 14.03, 8.21], [7.97, 2.78, 13.88], [8.07, 10.68, 3.11], [9.08, 11.85, 6.53], [14.3, 5.24, 3.82]], "Sb": [[3.48, 12.97, 9.32], [14.0, 9.74, 7.27], [13.95, 13.68, 8.01], [1.83, 4.27, 5.06], [10.16, 10.45, 4.53], [1.92, 3.83, 10.06], [7.35, 10.01, 7.28], [11.82, 8.32, 13.22], [8.04, 7.08, 10.48], [9.13, 3.06, 11.67], [1.44, 10.05, 0.97], [11.63, 5.68, 10.53], [5.32, 1.8, 0.35], [1.48, 6.01, 1.31], [12.76, 0.5, 0.99], [4.14, 1.46, 7.16], [12.49, 2.31, 4.26], [9.96, 2.37, 7.32], [7.73, 6.36, 6.43], [9.34, 13.68, 11.43], [13.06, 13.57, 11.53], [1.58, 12.04, 3.97], [6.23, 12.42, 3.55], [6.15, 6.13, 2.96], [6.95, 5.02, 13.86], [10.53, 11.12, 8.46], [9.62, 11.38, 1.01], [0.85, 7.55, 4.63], [1.28, 1.86, 13.11], [4.28, 12.79, 13.42]], "Se": [[2.09, 13.51, 7.14], [6.77, 2.76, 2.52], [13.98, 11.32, 2.47], [4.12, 10.5, 8.66], [10.77, 13.61, 9.18], [6.34, 2.93, 6.45], [3.83, 1.06, 11.98], [9.43, 8.4, 6.42], [8.16, 13.69, 0.79], [3.04, 13.5, 1.74], [6.12, 12.49, 11.55], [5.46, 8.58, 11.82], [2.75, 1.45, 1.31], [1.94, 7.96, 10.35], [13.04, 11.94, 6.25], [2.51, 11.25, 12.21], [0.4, 1.82, 10.56], [0.21, 2.69, 6.58], [5.83, 7.52, 5.13], [11.37, 8.26, 10.66], [9.84, 6.16, 13.9], [7.94, 14.31, 4.68], [14.31, 8.05, 1.93], [4.23, 2.55, 10.21], [0.41, 13.67, 13.6], [12.81, 8.2, 5.55], [2.8, 7.66, 14.01], [13.54, 2.8, 0.01], [11.81, 2.58, 9.17], [14.01, 9.91, 12.87], [1.9, 6.24, 6.7], [6.34, 7.29, 8.46], [10.57, 2.08, 2.25], [11.05, 12.82, 3.18], [1.92, 4.44, 12.51], [9.49, 5.5, 8.99], [8.31, 10.59, 9.69], [8.66, 9.9, 13.26], [13.56, 5.94, 8.76], [13.62, 6.33, 12.97], [8.75, 5.67, 3.2], [3.13, 6.62, 3.25], [11.06, 4.48, 6.08], [3.26, 10.34, 2.91], [5.36, 11.37, 5.6], [10.73, 8.83, 2.15], [1.85, 9.84, 5.81], [7.94, 1.38, 10.21], [11.42, 11.91, 12.62], [10.79, 1.13, 12.58], [0.05, 11.94, 9.88], [14.18, 0.61, 3.2], [6.78, 8.04, 1.27], [4.14, 0.56, 4.65], [11.31, 0.64, 5.86], [6.61, 5.01, 11.29]]}}, "density": {"method": "The volume that VASP's r²SCAN+rVV10 gave after the learned potential's quench.", "known_error": "It was about 4% under the measured density in 32 chalcogenide glasses and films.", "g_per_cm3": 4.94}, "thermal_conductivity": {"method": "Calculated by the harmonic theory of Allen and Feldman, in r²SCAN+rVV10 without spin, by our plane-wave PAW DFT code. That relaxed the cell's atoms again at its volume, to 0.003 eV/Å, and found its force constants by perturbation theory, at 300 eV and Γ. They were interpolated to 4×4×4 wavevectors. The long-ranged forces of the Born charges are left out in this cell, where the filled and empty levels at that k-point, which may be a defect's, lie within 0.5 eV, and the levels there are smeared by 0.05 eV. A mode's diffusivity sums its couplings to the others by the heat flux, and we gave that sum's delta function a Gaussian's standard deviation of 0.37 meV, which is four spacings of the lower half of the modes. The modes have Bose–Einstein statistics, and the structure is frozen at every temperature. Anharmonicity, the long free paths of sound waves, any electrons' heat and a film's interfaces are left out.", "known_error": "It usually reads low, and it failed its check on changes. For about 35 chalcogenide glasses and films at room temperature, it gave a median of about 0.75 of the measured value, and 0.6 to 1.15 for eight in ten. Most bulk selenides read about 0.7, as did Ge₂Sb₂Te₅, the best-measured film, while one laboratory's films and two Te-rich glasses mostly read high. It followed the changes among bulk Ge–Ga–Se glasses, but among like tellurides it did worse than assuming none. Other temperatures are unchecked, and many such glasses soften or crystallise below 600 K.", "at_300_k_w_per_m_k": 0.153, "along_x_y_and_z_at_300_k_w_per_m_k": [0.14, 0.135, 0.184], "by_temperature_w_per_m_k": {"100 K": 0.139, "150 K": 0.147, "200 K": 0.15, "250 K": 0.152, "300 K": 0.153, "400 K": 0.154, "500 K": 0.154, "600 K": 0.154}}, "run_times": ["r²SCAN+rVV10 relaxation, perturbation theory and Allen–Feldman sums in our DFT code (100 atoms): 885 s on 16 vCPUs (AMD EPYC)."]}